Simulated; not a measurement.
{"formula": "BaIr6Ga12", "space_group": "R-3m", "property": "Bader charges", "method": {"name": "r²SCAN, with Bader's analysis of the density", "program": "our DFT code", "known_error": "In our tests on over 100 crystals, our DFT code's and VASP's mean charges of an element differed by 0.01 e in the median, and by about 0.3 e at most, in perchlorates, where our DFT code's match a calculation with all the electrons."}, "notes": ["Sites are numbered by element in the order of the structure's list, and are given only where an element's atoms differ by 0.05 e or more.", "A Bader charge is not an oxidation state: in a salt it's usually smaller, and in an alloy it also counts how the atoms share the space.", "Our own script averages the atoms' charges, and gives any maximum of the density on a bond between two like atoms of a non-metal or metalloid to those atoms.", "Electrons between the atoms, as in an electride, count as an atom's unless the density has a maximum there.", "The values leave out spin–orbit coupling."], "values": {"mean_charges_e": {"Ba": 1.3, "Ir": -1.23, "Ga": 0.5}, "charges_of_unlike_sites_e": {"Ga1": 0.58, "Ga2": 0.42}, "mean_basin_volumes_Å3": {"Ba": 26.7, "Ir": 22.2, "Ga": 14.0}}, "structure": {"cell": {"a": 11.491, "c": 8.609}, "sites": [["Ba", "3a", 0, 0, 0], ["Ir", "18h", 0.1366, 0.8634, 0.5928], ["Ga", "18g", 0.3823, 0, 0.5], ["Ga", "18h", 0.096, 0.904, 0.3183]], "relaxed_in": "r²SCAN", "starting_structure": "a calculated one from the Alexandria database"}, "ground_state": {"method": "r²SCAN", "program": "our DFT code", "energy_above_hull_meV_per_atom": 1, "magnetic_order": "none"}, "run_times": {"this_property": ["Our DFT code, r²SCAN single point with Bader charges (19 atoms, 7×7×7 k-mesh): 15 s on 16 vCPUs (AMD EPYC)."]}}